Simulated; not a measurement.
{"formula": "YGeSbO5", "space_group": "Pbca", "property": "electric field gradients and quadrupole couplings", "method": {"name": "r²SCAN", "program": "dft", "known_error": "In our tests on 74 crystals, 83 quadrupole couplings of various elements lay typically 10% from the measured ones, and within 25% four times in five, though small ones can be far off."}, "notes": ["The gradients are for atoms at rest. Vzz is the tensor's principal value of largest size. A coupling is the size of eQVzz/h, for the isotope's tabulated quadrupole moment Q (Stone, IAEA, INDC(NDS)-0833, 2021). A site's number counts its element's sites in the structure's order.", "Spin–orbit coupling is left out, which can move the gradients at and beside Sb. In our tests it moved some heavy elements' by next to nothing, and Bi's in Bi₂Se₃ by over half.", "The remaining notes are on the crystal's structure and ground state.", "The gap in r²SCAN is typically 20 to 30% too narrow, by our tests."], "caution": "Some of these results are doubtful; see the notes after them.", "structure": {"cell": {"a": 5.301, "b": 15.16, "c": 10.972}, "sites": [["Y", "8c", 0.007, 0.052, 0.1407], ["Ge", "8c", 0.0116, 0.1, 0.5949], ["Sb", "8c", 0.057, 0.7342, 0.1525], ["O", "8c", 0.0661, 0.2018, 0.6711], ["O", "8c", 0.1404, 0.5238, 0.8116], ["O", "8c", 0.1723, 0.6252, 0.0352], ["O", "8c", 0.1934, 0.563, 0.5425], ["O", "8c", 0.2413, 0.1544, 0.2649]], "relaxed_in": "r²SCAN", "starting_structure": "a guess, made by putting other elements into another crystal's structure, and relaxing or resizing it with learned potentials"}, "values": {"sites": {"Y": {"Vzz_1e21_V_per_m2": -2.93, "asymmetry": 0.8}, "Ge": {"Vzz_1e21_V_per_m2": -3.4, "asymmetry": 0.6, "isotope": "73Ge", "quadrupole_coupling_size_MHz": 16.1, "highest_NQR_line_MHz": 2.61}, "Sb": {"Vzz_1e21_V_per_m2": -34.0, "asymmetry": 0.04, "Vzz_axis": "towards a neighbouring O", "isotope": "121Sb", "quadrupole_coupling_size_MHz": 447, "highest_NQR_line_MHz": 134}, "O1": {"Vzz_1e21_V_per_m2": -8.07, "asymmetry": 0.96, "isotope": "17O", "quadrupole_coupling_size_MHz": 5.0, "highest_NQR_line_MHz": 1.33}, "O2": {"Vzz_1e21_V_per_m2": 9.74, "asymmetry": 0.22, "isotope": "17O", "quadrupole_coupling_size_MHz": 6.03, "highest_NQR_line_MHz": 1.79}, "O3": {"Vzz_1e21_V_per_m2": 8.72, "asymmetry": 0.68, "isotope": "17O", "quadrupole_coupling_size_MHz": 5.4, "highest_NQR_line_MHz": 1.51}, "O4": {"Vzz_1e21_V_per_m2": 9.31, "asymmetry": 0.22, "isotope": "17O", "quadrupole_coupling_size_MHz": 5.76, "highest_NQR_line_MHz": 1.71}, "O5": {"Vzz_1e21_V_per_m2": 5.96, "asymmetry": 0.98, "isotope": "17O", "quadrupole_coupling_size_MHz": 3.69, "highest_NQR_line_MHz": 0.978}}}, "ground_state": {"method": "r²SCAN", "program": "dft", "energy_above_hull_meV_per_atom": 0, "magnetic_order": "none"}, "notes_on_the_results": {"notes": ["Among the atoms of Sb, Vzz lies along 4 different directions.", "By Löwdin's projections, Sb's p orbital along the axis of Vzz holds 0.78 electrons, and the two across it 0.52 each on average. These counts move charge from anions to cations, so they compare only between sites with like neighbours, and to about 0.03 electron. In our tests such counts followed large changes of a gradient, but not always those of about 10%.", "Where the asymmetry is near 1, Vzz's sign and axis say little."]}, "run_times": {"this_property": ["r²SCAN single point with electric field gradients (64 atoms, 48 k-points): 23 s on 16 vCPUs (AMD EPYC).", "r²SCAN single point (64 atoms, 48 k-points): 76 s on 16 vCPUs (Intel Xeon).", "Together these used 26 vCPU-minutes."]}}